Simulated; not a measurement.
{"formula": "K3Sr(PO4)2", "space_group": "C2/m", "property": "orbital make-up of the electronic states", "method": {"name": "r²SCAN, with Löwdin's projections of the states", "program": "our DFT code", "known_error": "In our tests on 61 crystals, our DFT code and VASP agreed within 0.05 eV on a centre and 1 point on a share nine times in ten, but another choice of orbitals often changes a share by 10 to 60% of itself, and typically moves a centre by 0.1 eV, or by 0.3 for an early metal's d and 0.7 for a metal's p."}, "notes": ["Our DFT code projects the states on free atoms' orbitals, made orthogonal by Löwdin's method, and our own script averages over energy, so counts and shares are approximate.", "A shell's centre is the mean energy of the middle 80% of its filled states, over all its element's atoms, and its marks are the means around their 10% and 90% points. Its count includes its share of the bonds, so a formally empty shell has one too.", "What a shell has below the lowest energy that is counted, as in the 2s bands of N, O and F, is left out, so its count can be short.", "Energies are from the valence-band top, and states are counted down to −12 eV, or −17 for K 3p. A shell may have gaps between its marks, so its centre is a mean and needn't be a level. Weight in a distant band can pull a mark far out, and the centre too.", "The shares of the highest filled and the lowest empty state are means over any states that are degenerate with them. Those within 0.3 eV can differ, since a flatter band nearby can outweigh that state.", "The rest of the states lies in shells that aren't named, such as most elements' outer s, or in no orbital, as between the atoms. Most metals' empty p shells aren't projected on, so their neighbours' counts and shares take in part of that weight.", "The empty d shell of Sr is projected on for the shares, and not for the counts.", "The d shell of Sr is wide enough to take in part of the neighbours' states, so its weight in the filled states can be too high.", "The remaining notes are on the crystal's structure and ground state.", "Where the moments lie on non-metals, the gap in r²SCAN can be far narrower than a hybrid functional's.", "r²SCAN can choose the wrong magnetic order, or give one to a crystal that really has none."], "caution": "The crystal's structure or ground state is in some doubt; see the notes after the results.", "structure": {"cell": {"a": 10.132, "b": 5.82, "c": 7.472, "beta": 96.3}, "sites": [["K", "2a", 0, 0, 0], ["K", "4i", 0.3306, 0, 0.3064], ["Sr", "2c", 0, 0, 0.5], ["P", "4i", 0.345, 0, 0.7663], ["O", "4i", 0.1923, 0, 0.7358], ["O", "4i", 0.3807, 0, 0.9747], ["O", "8j", 0.0991, 0.2842, 0.3169]], "relaxed_in": "r²SCAN", "starting_structure": "a calculated one from the Alexandria database"}, "values": {"filled_shells": {"K 3p": {"electrons_per_atom": 6.0, "centre_eV": -11.45, "lower_mark_eV": -11.6, "upper_mark_eV": -11.3}, "P 3p": {"electrons_per_atom": 1.0, "centre_eV": -4.38, "lower_mark_eV": -4.8, "upper_mark_eV": -2.9}, "O 2p": {"electrons_per_atom": 5.1, "centre_eV": -2.18, "lower_mark_eV": -5.1, "upper_mark_eV": -0.2}}, "shares_within_0.3_eV_of_the_valence_band_top_percent": {"O 2p": 98, "the rest": 1}, "shares_within_0.3_eV_of_the_conduction_band_bottom_percent": {"O 2p": 95, "P 3p": 1, "Sr 4d": 1, "the rest": 3}, "shares_of_the_highest_filled_state_percent": {"O 2p": 98, "the rest": 1}, "shares_of_the_lowest_empty_state_percent": {"O 2p": 94, "P 3p": 1, "Sr 4d": 1, "the rest": 3}}, "ground_state": {"method": "r²SCAN", "program": "our DFT code", "energy_above_hull_meV_per_atom": 69, "magnetic_order": "antiferromagnetic", "kind_of_order_is_decided_in_this_method": false}, "notes_on_the_results": {"notes": ["The highest energy at which K 3p holds most of the states is −11.31 eV, and the next band begins 4.20 eV above that.", "The remaining notes are on the crystal's structure and ground state.", "The crystal's relaxation began in space group P-3m1 with 14 atoms in the primitive cell, and didn't keep that symmetry.", "The magnetic order is undecided, since the lowest states are too close to rank with confidence.", "The gap depends on the order: in r²SCAN and on the same k-points, another state, with a net moment of 1.0 μB per formula unit, has a gap that is 0.12 eV narrower."]}, "run_times": {"this_property": ["Our DFT code, r²SCAN single point with density of states, 2 runs (28 atoms, 5×5×5 k-mesh, 11×11×11 k-mesh for the density of states, spin-polarised): 6.3 to 7.5 min each on 16 vCPUs (Intel Xeon).", "Of these, the runs added for the analysis of the shells (methods run: r²SCAN) used 1.7 vCPU-hours.", "Of these, the runs added for the analysis of the band edges (methods run: r²SCAN) used 2.0 vCPU-hours.", "A calculation may also rest on runs that weren't added for it."]}}